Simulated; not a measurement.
{"formula": "ScMg2Pd9", "space_group": "P4/mmm", "property": "orbital make-up of the electronic states", "method": {"name": "r²SCAN, with Löwdin's projections of the states", "program": "our DFT code", "known_error": "In our tests on 61 crystals, our DFT code and VASP agreed within 0.05 eV on a centre and 1 point on a share nine times in ten, but another choice of orbitals often changes a share by 10 to 60% of itself, and typically moves a centre by 0.1 eV, or by 0.3 for an early metal's d and 0.7 for a metal's p."}, "notes": ["Our DFT code projects the states on free atoms' orbitals, made orthogonal by Löwdin's method, and our own script averages over energy, so counts and shares are approximate.", "A shell's centre is the mean energy of the middle 80% of its filled states, over all its element's atoms, and its marks are the means around their 10% and 90% points. Its count includes its share of the bonds, so a formally empty shell has one too.", "Energies are from the Fermi level, and states are counted down to −12 eV, or −17 for Sc 3d. A shell may have gaps between its marks, so its centre is a mean and needn't be a level. Weight in a distant band can pull a mark far out, and the centre too.", "Densities of states are of both spins, and are converged to about 5%, except beside narrow peaks and in dips. Those at the Fermi level are averaged over about 0.1 eV, so beside a steep edge they take in its tail.", "The rest of the states lies in shells that aren't named, such as most elements' outer s, or in no orbital, as between the atoms. Most metals' empty p shells aren't projected on, so their neighbours' counts and shares take in part of that weight.", "The d shell of Sc is wide enough to take in part of the neighbours' states, so its weight in the filled states and at the Fermi level can be too high."], "structure": {"cell": {"a": 3.951, "c": 11.818}, "sites": [["Sc", "1a", 0, 0, 0], ["Mg", "2g", 0, 0, 0.3356], ["Pd", "1c", 0.5, 0.5, 0], ["Pd", "2e", 0, 0.5, 0.5], ["Pd", "2h", 0.5, 0.5, 0.3335], ["Pd", "4i", 0, 0.5, 0.1683]], "relaxed_in": "r²SCAN", "starting_structure": "a calculated one from the Alexandria database"}, "values": {"filled_shells": {"Sc 3d": {"electrons_per_atom": 1.7, "centre_eV": -2.66, "lower_mark_eV": -4.5, "upper_mark_eV": -0.6}, "Pd 4d": {"electrons_per_atom": 9.4, "centre_eV": -2.62, "lower_mark_eV": -4.3, "upper_mark_eV": -0.8}}, "states_at_the_fermi_level_per_eV_per_atom": 0.96, "mean_states_per_eV_per_atom_in_ranges_from_the_fermi_level": {"−1.5 to 0 eV": 1.24, "−0.3 to 0 eV": 1.1, "0 to 0.3 eV": 0.63, "0 to 1.5 eV": 0.27}, "shares_at_the_fermi_level_percent": {"Pd 4d": 72, "Sc 3d": 6, "the rest": 22}, "states_at_the_fermi_level_per_eV_per_atom_of_its_element": {"Sc 3d": 0.64, "Pd 4d": 0.92}}, "ground_state": {"method": "r²SCAN", "program": "our DFT code", "energy_above_hull_meV_per_atom": 10, "magnetic_order": "none"}, "notes_on_the_results": {"notes": ["Within 1.5 eV of the Fermi level the density of states, per eV and atom and averaged over about 0.1 eV, is highest (2.35) at the lower end of that range. Within 1.5 eV of the Fermi level it is lowest (0.10) at the upper end of that range."]}, "run_times": {"this_property": ["Our DFT code, r²SCAN single point with density of states (12 atoms, 243 k-points, 1,734-point k-mesh for the density of states): 21 s on 16 vCPUs (AMD EPYC)."]}}